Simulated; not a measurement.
{"formula": "NaAuUSe3", "space_group": "Cmcm", "property": "band gap", "method": {"name": "HSE06, without phonons or spin–orbit coupling", "program": "dft", "known_error": "We have no test on such magnets, and in our tests on four magnetic dioxides of actinides HSE06 missed the measured gap by 0.3 eV on average."}, "notes": ["Whether the gap is direct is judged in the zone of the magnetic cell, which is twice as large as the crystal's primitive cell and folds its bands.", "HSE06 with spin–orbit coupling isn't set up here for magnets.", "Spin–orbit coupling, which is left out, splits a partly filled f shell, and may change this gap markedly.", "The remaining notes are on the crystal's structure and ground state.", "A partly filled 5f shell has several states in r²SCAN, and a calculation can end in one that is up to 0.1 eV per atom above the lowest, with another gap and another ranking of the magnetic orders.", "The ground state's moments on uranium are the spins alone, without the orbital moments that spin–orbit coupling brings. The real moments on uranium, and their order, may be quite different, or they may vanish.", "r²SCAN puts the filled 5f levels of uranium too high and the empty ones too low, so the real gap may be much wider than r²SCAN's.", "r²SCAN+rVV10 can choose the wrong magnetic order, or give one to a crystal that really has none."], "caution": "The crystal's structure or ground state is in some doubt; see the notes after the results.", "values": {"band_gap_eV": 1.72, "gap_type": "indirect", "least_direct_gap_eV": 1.89, "band_gap_with_spin_orbit_eV": null}, "structure": {"cell": {"a": 4.083, "b": 13.608, "c": 10.685}, "sites": [["Na", "4c", 0, 0.2386, 0.25], ["Au", "4c", 0, 0.5345, 0.25], ["U", "4a", 0, 0, 0], ["Se", "4c", 0, 0.9111, 0.25], ["Se", "8f", 0, 0.3578, 0.5544]], "relaxed_in": "r²SCAN+rVV10", "starting_structure": "a calculated one from the Open Quantum Materials Database"}, "ground_state": {"method": "r²SCAN+rVV10", "program": "dft", "energy_above_hull_meV_per_atom": 43, "band_gap_eV": 0.48, "band_gap_with_spin_orbit_eV": 0.0, "magnetic_order": "antiferromagnetic", "kind_of_order_is_decided_in_this_method": false}, "notes_on_the_results": {"notes": ["The remaining notes are on the crystal's structure and ground state.", "The magnetic order is undecided, since the lowest states are too close to rank with confidence.", "The gap depends on the order: in r²SCAN+rVV10 and on the same k-points, another state, with a net moment of 2.0 μB per formula unit, has a gap that is 0.06 eV narrower."]}, "run_times": {"this_property": ["HSE06 single point with band energies, 2 runs (24 atoms, 12 k-points, bands at 5 k-points, spin-polarised): 21 to 35 min each on 32 vCPUs (Intel Xeon).", "PBEsol+U single point, 2 runs (24 atoms, 6 k-points, spin-polarised): 74 s to 7.7 min each on 4 vCPUs (Intel Xeon).", "PBEsol+U search for the lowest filling of the orbitals (24 atoms, 6 k-points, spin-polarised, light settings): 20 min on 4 vCPUs (Intel Xeon).", "Together these used 32 vCPU-hours."]}}